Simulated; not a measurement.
{"formula": "Pd2PtAu", "space_group": "R-3m", "property": "electric field gradients and quadrupole couplings", "method": {"name": "r²SCAN", "program": "our DFT code", "known_error": "These runs use our DFT code's usual PAW data, as the ground state did."}, "notes": ["The gradients are for atoms at rest. Vzz is the tensor's principal value of largest size. A coupling is the size of eQVzz/h, for the isotope's tabulated quadrupole moment Q (Stone, IAEA, INDC(NDS)-0833, 2021).", "Spin–orbit coupling is left out, which can move the gradients at and beside Pt and Au. In our tests it moved some heavy elements' by next to nothing, and Bi's in Bi₂Se₃ by over half.", "We haven't compared a gradient at Pt with measurement, so the known error doesn't cover it.", "The gradients are those of the magnetic state, whose order, uneven filling of the orbitals or slight distortion can give a site a gradient or an asymmetry that the structure's symmetry forbids. Where it makes a site's atoms differ, the largest is given. An NQR line leaves out the hyperfine field of that order, which would split it."], "caution": "Some of these results are doubtful; see the notes after them.", "values": {"sites": {"Pd": {"Vzz_1e21_V_per_m2": -2.01, "asymmetry": 0.0, "isotope": "105Pd", "quadrupole_coupling_size_MHz": 32.1, "highest_NQR_line_MHz": 9.62}, "Pt": {"Vzz_1e21_V_per_m2": -1.89, "asymmetry": 0.0}, "Au": {"Vzz_1e21_V_per_m2": 1.33, "asymmetry": 0.0, "Vzz_axis": "along c", "isotope": "197Au", "quadrupole_coupling_size_MHz": 17.6, "highest_NQR_line_MHz": 8.78}}}, "structure": {"cell": {"a": 2.803, "c": 27.582}, "sites": [["Pd", "6c", 0, 0, 0.2516], ["Pt", "3a", 0, 0, 0], ["Au", "3b", 0, 0, 0.5]], "relaxed_in": "r²SCAN", "starting_structure": "a calculated one from the Alexandria database"}, "ground_state": {"method": "r²SCAN", "program": "our DFT code", "energy_above_hull_meV_per_atom": 38, "magnetic_order": "ferromagnetic", "kind_of_order_is_decided_in_this_method": false}, "notes_on_the_results": {"notes": ["By Löwdin's projections in our DFT code, Au's d orbitals hold 9.73 electrons, and dxy + dx²−y² − (dxz + dyz)/2 − dz² is 0.00, with z along the axis of Vzz. These counts move charge from anions to cations, so they compare only between sites with like neighbours, and to about 0.03 electron. A positive imbalance makes Vzz more positive, but uneven p orbitals, which aren't counted, often outweigh it.", "The gradient at Pd and Pt is what is left of large parts that cancel. In our repeats of gradients over 0.3 × 10²¹ V/m² that passed our other checks, our DFT code's and VASP's sizes differed by over a quarter at 3 of 36 sites of Pd.", "The gradient at Au is less sure than the known error says. Those of linear gold(I) were 11 to 38% too small, and those of square-planar gold(III) up to 1.9 mm/s off, most of all where the measured one is near zero.", "At Pd and Pt, a coarser mesh of k-points may change the gradient by up to a quarter, or by 0.04 × 10²¹ V/m² where it is small.", "The remaining notes are on the crystal's structure and ground state.", "The magnetic order is undecided, since the lowest states are too close to rank with confidence. DFT often gives a metal weak moments that the real one lacks, so this one's may not be real.", "The moments vanish in a run with spin–orbit coupling, so the magnetic order that is given may exist only without it."]}, "run_times": {"this_property": ["Our DFT code, r²SCAN single point with electric field gradients (4 atoms, 16,000 k-points, spin-polarised): 50 s on 16 vCPUs (Intel Xeon).", "Our DFT code, r²SCAN single point with electric field gradients on a coarser k-mesh as a check (4 atoms, 6,912 k-points, spin-polarised): 78 s on 16 vCPUs (Intel Xeon).", "Our DFT code, r²SCAN single point (4 atoms, 3,456 k-points, spin-polarised): 26 s on 16 vCPUs (AMD EPYC).", "Together these used 41 vCPU-minutes."]}}